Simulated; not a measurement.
{"formula": "InTaO4", "space_group": "Pnc2", "property": "refractive index and optical absorption", "method": {"name": "r²SCAN by independent particles, moved to HSE06's gap, without excitons, local fields, phonons or spin–orbit coupling", "program": "dft", "known_error": "In our tests on 54 crystals with direct gaps over 1.2 eV, it missed the refractive index measured below the gap by 3% on average, while Abbe numbers were about a quarter too high, and absorption near the edge was often only half the measured."}, "notes": ["The onsets share the error of HSE06's gap. In our tests on 35 oxides of early transition metals to which it gave over 4 eV, HSE06's gap was always wider than the measured one, mostly an edge of absorption, by 1.0 eV on average.", "The remaining notes are on the crystal's structure and ground state.", "In a wide-gap oxide of Ti, V, Nb, Ta, Mo or W, the gap in r²SCAN is typically 0 to 15% below the measured edge of absorption, by our tests."], "caution": "The crystal's structure or ground state is in some doubt; see the notes after the results.", "structure": {"cell": {"a": 5.237, "b": 4.804, "c": 5.774}, "sites": [["In", "2a", 0, 0, 0], ["Ta", "2b", 0.5, 0, 0.3624], ["O", "4c", 0.1922, 0.2095, 0.2879], ["O", "4c", 0.3483, 0.7409, 0.5689]], "relaxed_in": "r²SCAN", "starting_structure": "a calculated one from the Alexandria database"}, "values": {"refractive_index_at_long_wavelengths": 2.07, "electronic_permittivity": 4.28, "refractive_index_at_589_nm": 2.11, "refractive_index_at_589_nm_by_polarisation": {"along a": 2.16, "along b": 2.13, "along c": 2.05}, "birefringence_at_long_wavelengths": 0.096, "birefringence_at_589_nm": 0.105, "abbe_number": 34, "onset_of_direct_absorption_at_1_per_μm_eV": 5.32, "onset_above_band_gap_eV": 0.24, "onset_of_direct_absorption_at_10_per_μm_eV": 5.67, "direct_absorption_at_589_nm_per_μm": 0, "efficiency_of_an_ideal_solar_cell_0.5_μm_thick_by_direct_absorption_percent": 0.0}, "ground_state": {"method": "r²SCAN", "program": "dft", "energy_above_hull_meV_per_atom": 30, "magnetic_order": "none"}, "notes_on_the_results": {"notes": ["Every transition is moved up by 1.05 eV, which makes the least direct gap 5.18 eV, as in HSE06. The band gap in HSE06 is 5.09 eV, and without phonons nothing is absorbed between the two.", "The transition across r²SCAN's least direct gap, at Γ, is forbidden or nearly so: its Kane energy 2|p|²/m is under 0.01 eV. The first transition at that point whose mean Kane energy is 1 eV or more lies 0.20 eV higher.", "The polarisations' onsets lie close together: their spread, from where one reaches 1 per μm to where all do, is 0.08 eV.", "Up to 12 eV, the mean ε₂, smoothed, has peaks of 7.8 at 7.1 eV and 4.0 at 11.2 eV.", "The remaining notes are on the crystal's structure and ground state.", "The crystal lies 30 meV per atom above another structure of this formula, a measured one (COD 4329321) in space group P2/c."]}, "run_times": {"this_property": ["HSE06 single point with band energies (12 atoms, 36 k-points, bands at 8 k-points): 17 s on 16 vCPUs (AMD EPYC).", "r²SCAN single point with independent-particle optics, 2 runs (12 atoms, 120 k-points): 19 s (1 k-point for the optics, 31 empty bands) and 1.7 min (44 empty bands) on 4 vCPUs (AMD EPYC).", "Together these used 13 vCPU-minutes."]}}